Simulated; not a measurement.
{"formula": "Sr2Cr3As2O2", "space_group": "I4/mmm", "property": "surface energy and work function", "of": {"face": "(1 1 6)", "terminations": ["half a plane of Sr2O2, with Cr2.5As2 (out of Cr3As2) at 1.05 Å and Sr2O2 at 2.11 Å beneath it as cut", "0.5 Cr (out of Cr3As2), with half a plane of Sr2O2 at 1.05 Å and Cr3As2 at 2.11 Å beneath it as cut"]}, "method": {"name": "r²SCAN on a slab", "program": "dft", "known_error": "In our r²SCAN tests on four faces of Fe and Ni, work functions were 0.25 to 1.0 eV too low, and Fe's mean surface energy matched measurement; other magnets' are untested."}, "notes": ["The slab was started in the crystal's magnetic order, and no other was tried at the face.", "The surface stress is rough: in our test on one face of a metal, it went from 0.8 to 1.9 N/m with the mesh and the thickness.", "The moments are sizes, for each element's outermost atoms, however deep those lie. Each is within a sphere whose radius is about 0.4 of its atom's shortest bond, so a change in that bond at the face changes the value by that alone.", "The cut isn't flat, but goes round some atoms.", "The slab's two sides differ, so its energy and stress are their means, and any pair of numbers is in the order of the terminations.", "The slab is bare and stoichiometric. A learned potential (PET-OMat) chose its cut and starting positions, from which r²SCAN relaxed it, with its middle held. A reconstruction may have been missed, and no other thickness was tried.", "The remaining notes are on the crystal's structure and ground state.", "r²SCAN can give a metal moments that are too large, or that the real one lacks, and can choose the wrong order.", "r²SCAN's large moments on Cr made several metals' volumes over 5% too large in our tests."], "values": {"mean_surface_energy_J_per_m2": 1.23, "work_function_eV": [3.14, 3.53], "mean_tensile_surface_stress_averaged_over_directions_N_per_m": 0.2, "outer_atoms_move_out_from_slab_middle_A": [{"Sr": {"least": -0.08, "greatest": 0.09}, "O": -0.26}, {"Cr": -0.48}], "moment_within_spheres_of_topmost_atoms_μB": [{"Cr": {"least": 2.4, "greatest": 3.37}}, {"Cr": 3.13}], "their_moment_within_spheres_in_the_crystal_μB": [{"Cr": {"least": 2.76, "greatest": 3.13}}, {"Cr": 2.76}]}, "structure": {"cell": {"a": 4.043, "c": 18.728}, "sites": [["Sr", "4e", 0, 0, 0.4118], ["Cr", "2a", 0, 0, 0], ["Cr", "4d", 0, 0.5, 0.25], ["As", "4e", 0, 0, 0.1678], ["O", "4c", 0, 0.5, 0]], "relaxed_in": "r²SCAN", "starting_structure": "a calculated one from the Open Quantum Materials Database", "slab": {"atoms": 90, "thickness_A": 10.5, "surface_cell": {"a": 5.72, "b": 25.4, "gamma": 90.1}}}, "ground_state": {"method": "r²SCAN", "program": "dft", "energy_above_hull_meV_per_atom": 0, "magnetic_order": "antiferromagnetic"}, "notes_on_the_results": {"notes": ["The cut breaks 8.3 Sr–As (3.22 Å), 5.5 Cr–As (2.54 Å), 5.5 Sr–O (2.61 Å), 2.8 Cr–Cr (2.86 Å) and 2.8 Cr–O (2.02 Å) bonds per nm², besides 2.8 Cr–As (3.14 Å) contacts, for the two new faces together."]}, "run_times": {"this_property": ["The learned potential PET-OMat, first guess at the structure, which DFT may not use (18 atoms): 11 s on 4 vCPUs (AMD EPYC).", "The learned potential PET-OMat, screening and relaxations of candidate slabs, 5 runs: from 9 s (at most 96 atoms) to 2.0 min (at most 96 atoms, 12 faces) on 16 vCPUs, summing to 6.2 min.", "r²SCAN relaxation in a fixed cell, 2 runs (14 k-points, spin-polarised, cell with vacuum): 13 min (90 atoms, 9 steps) and 15 min (108 atoms, 10 steps) on 32 vCPUs (AMD EPYC).", "r²SCAN relaxation in a fixed cell, 2 runs (90 atoms, 14 k-points, spin-polarised, cell with vacuum, 8 steps): 12 to 15 min each on 16 vCPUs (AMD EPYC).", "r²SCAN single point, 7 runs (spin-polarised): from 77 s (18 atoms, 720 k-points) to 15 min (108 atoms, 20 k-points, cell with vacuum) on 16 vCPUs (AMD EPYC), summing to 66 min.", "Together these used 41 vCPU-hours.", "These runs were for 4 cuts of its faces together."]}}